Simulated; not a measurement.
{"formula": "Mg2VO2(BO3)", "space_group": "Pbam", "property": "relaxed structure and formation energy", "method": {"name": "r²SCAN+U (U = 1 eV on V)", "program": "dft", "known_error": "On oxides and halides with a U in our tests, it missed measured formation enthalpies by 0.03 eV per atom and volumes by 1% on average. Its competing phases and elements may have used one too. Put on one zero, their energies agreed within 0.13 meV per atom in nine of ten, but about one magnetic run in fifty ended in another state."}, "notes": ["A learned potential took the relaxation's first steps, and DFT finished it. No distortion of lower symmetry was looked for, except any that an order of spins or orbitals brings, so the crystal may be unstable against one.", "The hull is built from a list of measured and predicted phases of these elements, in the same method. Most of those were relaxed by a learned potential and then loosely by DFT, which in a few left the potential's cell as it was.", "The energies of the metals with a U, and of O₂, F₂ and Cl₂, each have a shift that is fitted to measured formation enthalpies.", "A label such as Mg1 counts that element's sites, in the structure's order.", "The formation energy is relative to hcp Mg, V's fitted energy, α-rhombohedral B and O₂'s fitted energy.", "Our list of phases has no other structure of this formula, so none was compared.", "In our tests on oxides, the gap in r²SCAN with a U missed measured ones by 0.5 eV on average, and was about as often too wide as too narrow.", "r²SCAN+U can choose the wrong magnetic order, or give one to a crystal that really has none."], "caution": "Some of these results are doubtful; see the notes after them.", "structure": {"cell": {"a": 9.271, "b": 12.313, "c": 2.992}, "sites": [["Mg", "2a", 0, 0, 0], ["Mg", "2d", 0, 0.5, 0.5], ["Mg", "4g", 0.0022, 0.2814, 0], ["V", "4h", 0.2397, 0.1154, 0.5], ["B", "4h", 0.2253, 0.8606, 0.5], ["O", "4g", 0.1081, 0.1424, 0], ["O", "4g", 0.117, 0.5772, 0], ["O", "4h", 0.1263, 0.3581, 0.5], ["O", "4h", 0.1487, 0.9573, 0.5], ["O", "4h", 0.1486, 0.7638, 0.5]], "relaxed_in": "r²SCAN+U (U = 1 eV on V)", "before_relaxation": {"source": "a guess, made by putting other elements into another crystal's structure, and relaxing or resizing it with learned potentials", "space_group": "Pbam", "cell": {"a": 9.24, "b": 12.279, "c": 2.998}, "sites": [["Mg", "2a", 0, 0, 0], ["Mg", "2d", 0, 0.5, 0.5], ["Mg", "4g", 0.0011, 0.2818, 0], ["V", "4h", 0.2396, 0.1141, 0.5], ["B", "4h", 0.2263, 0.8601, 0.5], ["O", "4g", 0.1076, 0.1432, 0], ["O", "4g", 0.118, 0.5764, 0], ["O", "4h", 0.125, 0.3581, 0.5], ["O", "4h", 0.1491, 0.9573, 0.5], ["O", "4h", 0.1495, 0.763, 0.5]]}}, "values": {"formation_energy_eV_per_atom": -2.877, "energy_above_hull_meV_per_atom": 0, "band_gap_eV": 1.24, "gap_is_direct": false, "least_direct_gap_eV": 1.47, "density_g_per_cm3": 3.7, "volume_Å3_per_atom": 9.49, "magnetic_order": "antiferromagnetic", "kind_of_order_is_decided_in_this_method": false, "net_moment_μB_per_formula_unit": 0.0, "dimensions_of_bonding": 3, "is_polar": false, "nearest_neighbours_Å": {"B–O": 1.38, "V–O": 1.96, "Mg–O": 1.97}, "neighbours": {"Mg1, Mg2 and Mg3": "6 O at 1.97 to 2.12 Å [MgO₆ octahedron, angles 82 to 97°]", "V": "6 O at 1.96 to 2.12 Å [VO₆ octahedron, angles 83 to 100°]", "B": "3 O (1 at 1.38 and 2 at 1.39 Å)", "O1": "2 V at 1.96 Å and 2 Mg at 1.97 and 2.02 Å", "O2": "2 V at 2.06 Å and 3 Mg (1 at 2.06 and 2 at 2.08 Å)", "O3": "1 B at 1.38 Å and 3 Mg (1 at 2.10 and 2 at 2.11 Å)", "O4 and O5": "1 B at 1.39 Å, 2 Mg at 2.10 to 2.12 Å and 1 V at 2.10 to 2.12 Å"}, "shortest_distances_of_other_pairs_Å": {"Mg–V": 2.8, "Mg–Mg": 2.99, "V–V": 2.99}, "lowest_mixture_of_other_formulas": [{"formula": "Mg3(BO3)2", "space_group": "Pnnm", "share_of_atoms": 0.611, "formation_energy_eV_per_atom": -2.965, "structure_is_from": "the Materials Project"}, {"formula": "MgV2O4", "space_group": "I4_1/a", "share_of_atoms": 0.389, "formation_energy_eV_per_atom": -2.7, "structure_is_from": "the Materials Project"}], "energy_above_that_mixture_meV_per_atom": -16}, "notes_on_the_results": {"notes": ["Through its 6 O, Mg1 shares edges with 2 Mg and 4 V, and corners with 2 Mg (Mg–O–Mg 120°) and 4 B. Through its 6 O, Mg2 shares edges with 6 Mg and 2 V, and corners with 4 V and 2 B. Through its 6 O, Mg3 shares edges with 4 Mg and 2 V, and corners with 1 Mg (Mg–O–Mg 120°), 2 V and 4 B. Through its 6 O, V shares edges with 5 Mg and 2 V, and corners with 4 Mg and 2 B. Through its 3 O, B shares corners with 7 Mg and 2 V.", "The relaxed crystal is itself among the listed phases, one built by analogy with a form of Mg₂FeBO₅.", "The magnetic order is undecided, since the lowest states are too close to rank with confidence.", "The gap depends on the order: in r²SCAN+U and on the same k-points, another state, with a net moment of 1.0 μB per formula unit, has a gap that is 0.10 eV narrower.", "Occupations of the d shells' natural orbitals, out of 1 for each spin, with U = 1 eV on V: V, majority 0.99, 0.98, 0.28, 0.21, 0.15 and minority 0.23, 0.19, 0.10, 0.07, 0.06.", "The electrons with a U may settle in several states, and this is the lowest that a search found in this cell.", "The band gap is indirect, from the zone-boundary point k = (0, 0, 0.5) to the zone-boundary point k = (0, 0.5, 0). The least direct gap lies at the zone-boundary point k = (0, 0.5, 0). Here k is in the reciprocal axes of the conventional cell."]}, "run_times": {"relaxation_and_ground_state": ["The learned potential PET-OMat, first guess at the structure, which DFT may not use (36 atoms): 16 s on 4 vCPUs (AMD EPYC).", "r²SCAN+U single point, 10 runs (36 atoms): from 20 s (28 k-points, light settings) to 47 s (28 k-points, spin-polarised) on 4 vCPUs (AMD EPYC), summing to 5.3 min.", "r²SCAN+U single point, 19 runs (spin-polarised): from 13 s (36 atoms, 28 k-points, light settings) to 96 s (72 atoms, 60 k-points) on 16 vCPUs (AMD EPYC), summing to 12 min.", "r²SCAN+U search for the lowest filling of the orbitals, 2 runs (36 atoms, 10 k-points, spin-polarised, light settings): 33 s to 8.7 min each on 4 vCPUs (AMD EPYC).", "r²SCAN+U relaxation, 3 runs (spin-polarised): from 24 s (36 atoms, 28 k-points, 6 steps) to 64 s (72 atoms, 16 k-points, 5 steps) on 16 vCPUs (AMD EPYC), summing to 2.2 min.", "r²SCAN+U single point with band energies, 2 runs (36 atoms, 120 k-points, spin-polarised): 71 s (bands at 30 k-points) and 94 s (bands at 64 k-points) on 16 vCPUs (AMD EPYC).", "Together these used 5.6 vCPU-hours."]}}